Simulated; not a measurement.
{"material": "amorphous Hf₀.₉Nb₀.₁O₂.₀₅ on 4H-SiC", "family": "amorphous insulators on GaN and silicon carbide", "design": {"channel": "4H-SiC", "host": "Hf", "guest": "Nb", "share": 0.1, "nitrogen": 0}, "what": "one periodic stack of amorphous Hf₀.₉Nb₀.₁O₂.₀₅ and 4H-SiC(0001), with two interfaces", "formula": "Hf32Nb4C120H24O86Si120", "method": "Quenched from the melt with the learned potential PET-MAD, and partly relaxed in r²SCAN with the channel's inner planes held. The barriers use this stack's line-up, HSE06 edges for the channel, and dielectric-dependent PBE0 edges for the vibrating glass. The channel is two mirrored halves, whose backs are capped with hydrogen and face each other across a gap.", "check_against_measurements": {"summary": "Barriers for holes were compared with 18 photoemission values from three groups, mostly of simple oxides on GaN. A change of insulator within one group's values was 0.63 eV off, against 1.03 eV for predicting no change, but among the metal oxides alone it was hardly better than predicting no change. Barriers for electrons failed the same check (1.6 eV off, no better than no change), and oxynitrides, the interface's own dipole and the other properties are unchecked.", "properties": {"barrier for holes": {"bar": "missed, with an error in a change of 0.63 eV, where 0.5 was allowed and predicting no change gives 1.03", "least_change_taken_as_resolved": "0.65 eV"}}, "failed": {"barrier for electrons": "an error in a change of 1.63 eV, against a bar of 0.50 and 1.60 for predicting no change"}}, "known_limit": "Against 12 measured cases on GaN and SiC, ten of this method's conduction edges were within about 0.8 eV, as often high as low. MgO's was about 3 eV too low, and that of an oxide of Al and Ti 1.5 eV too high. So a change in the barrier for electrons between insulators was no better than predicting none.", "caveats": ["By our own rule, a cell is partly crystallised if its cations' strongest Bragg peak is over half a perfect crystal's. Glassy ones have 0.15 to 0.4 of it, and some lie between.", "The hybrid's gaps of these glasses can miss those of real films by about 2 eV either way. Silica's is 9.9 eV against a measured 8.9 (Afanas'ev and Stesmans, 2000), and MgO's barriers on GaN are 2.3 eV for holes and 0.1 for electrons, against a measured 1.2 and 2.8 (Supardan and colleagues, 2019)."], "against_photoemission": "This very pair wasn't compared. In the check's HfO₂ on 4H-SiC, the insulator's conduction edge over the channel's valence edge is 0.23 eV above one group's measured value, and the barrier for holes is 0.57 eV above one group's measured value. This design may miss by another amount.", "quench_ps": 14.4, "partly_crystallised": false, "strongest_bragg_peak_of_the_cations": 0.491, "barriers_ev": {"electrons": 0.776, "holes": 1.969}, "r2scan_gap_at_one_k_point_ev": 1.832, "largest_force_left_ev_angstrom": 0.169, "structure_from_learned_potential": {"lattice_angstrom": [[9.228, 5.328, 0.0], [-9.228, 5.328, 0.0], [0.0, 0.0, 46.311]], "sites_fractional": [["Si", 0.998, 0.5003, 0.5922], ["Si", 0.166, 0.8361, 0.5914], ["Si", 0.996, 0.9988, 0.593], ["Si", 0.1644, 0.3317, 0.5892], ["Si", 0.3294, 0.669, 0.5908], ["Si", 0.3303, 0.1656, 0.5923], ["Si", 0.4974, 0.4991, 0.5917], ["Si", 0.6649, 0.8316, 0.5934], ["Si", 0.4972, 0.9991, 0.5924], ["Si", 0.661, 0.329, 0.5927], ["Si", 0.8334, 0.6683, 0.593], ["Si", 0.8343, 0.1684, 0.5923], ["C", 0.1623, 0.6667, 0.5779], ["C", 0.3326, 0.0008, 0.5779], ["C", 0.1634, 0.1634, 0.5782], ["C", 0.3317, 0.501, 0.5775], ["C", 0.4997, 0.8338, 0.579], ["C", 0.4977, 0.3323, 0.5786], ["C", 0.666, 0.6661, 0.579], ["C", 0.8307, 0.9998, 0.579], ["C", 0.666, 0.1659, 0.5788], ["C", 0.8296, 0.4986, 0.5796], ["C", 0.9976, 0.8342, 0.5785], ["C", 0.9982, 0.3348, 0.5778], ["Si", 0.1656, 0.6664, 0.5373], ["Si", 0.3333, 0.0002, 0.5375], ["Si", 0.1659, 0.1653, 0.5374], ["Si", 0.3334, 0.5004, 0.5371], ["Si", 0.5004, 0.8337, 0.5378], ["Si", 0.4998, 0.333, 0.5377], ["Si", 0.6668, 0.6667, 0.5379], ["Si", 0.8327, 0.9998, 0.5379], ["Si", 0.6665, 0.1664, 0.5378], ["Si", 0.8324, 0.4998, 0.538], ["Si", 0.9994, 0.8337, 0.5377], ["Si", 0.9993, 0.3338, 0.5372], ["C", 0.1667, 0.5, 0.5239], ["C", 0.3333, 0.8333, 0.5239], ["C", 0.1667, 1.0, 0.5239], ["C", 0.3333, 0.3333, 0.5239], ["C", 0.5, 0.6667, 0.5239], ["C", 0.5, 0.1667, 0.5239], ["C", 0.6667, 0.5, 0.5239], ["C", 0.8333, 0.8333, 0.5239], ["C", 0.6667, 1.0, 0.5239], ["C", 0.8333, 0.3333, 0.5239], ["C", 0.0, 0.6667, 0.5239], ["C", 0.0, 0.1667, 0.5239], ["Si", 0.1667, 0.5, 0.483], ["Si", 0.3333, 0.8333, 0.483], ["Si", 0.1667, 1.0, 0.483], ["Si", 0.3333, 0.3333, 0.483], ["Si", 0.5, 0.6667, 0.483], ["Si", 0.5, 0.1667, 0.483], ["Si", 0.6667, 0.5, 0.483], ["Si", 0.8333, 0.8333, 0.483], ["Si", 0.6667, 1.0, 0.483], ["Si", 0.8333, 0.3333, 0.483], ["Si", 0.0, 0.6667, 0.483], ["Si", 0.0, 0.1667, 0.483], ["C", 0.1667, 0.6667, 0.4694], ["C", 0.3333, 0.0, 0.4694], ["C", 0.1667, 0.1667, 0.4694], ["C", 0.3333, 0.5, 0.4694], ["C", 0.5, 0.8333, 0.4694], ["C", 0.5, 0.3333, 0.4694], ["C", 0.6667, 0.6667, 0.4694], ["C", 0.8333, 0.0, 0.4694], ["C", 0.6667, 0.1667, 0.4694], ["C", 0.8333, 0.5, 0.4694], ["C", 0.0, 0.8333, 0.4694], ["C", 0.0, 0.3333, 0.4694], ["Si", 0.1667, 0.6667, 0.4286], ["Si", 0.3333, 0.0, 0.4286], ["Si", 0.1667, 0.1667, 0.4286], ["Si", 0.3333, 0.5, 0.4286], ["Si", 0.5, 0.8333, 0.4286], ["Si", 0.5, 0.3333, 0.4286], ["Si", 0.6667, 0.6667, 0.4286], ["Si", 0.8333, 0.0, 0.4286], ["Si", 0.6667, 0.1667, 0.4286], ["Si", 0.8333, 0.5, 0.4286], ["Si", 0.0, 0.8333, 0.4286], ["Si", 0.0, 0.3333, 0.4286], ["C", 1.0, 0.5, 0.4152], ["C", 0.1667, 0.8333, 0.4152], ["C", 0.0, 0.0, 0.4152], ["C", 0.1667, 0.3333, 0.4152], ["C", 0.3333, 0.6667, 0.4152], ["C", 0.3333, 0.1667, 0.4152], ["C", 0.5, 0.5, 0.4152], ["C", 0.6667, 0.8333, 0.4152], ["C", 0.5, 1.0, 0.4152], ["C", 0.6667, 0.3333, 0.4152], ["C", 0.8333, 0.6667, 0.4152], ["C", 0.8333, 0.1667, 0.4152], ["Si", 1.0, 0.5, 0.3743], ["Si", 0.1667, 0.8333, 0.3743], ["Si", 0.0, 0.0, 0.3743], ["Si", 0.1667, 0.3333, 0.3743], ["Si", 0.3333, 0.6667, 0.3743], ["Si", 0.3333, 0.1667, 0.3743], ["Si", 0.5, 0.5, 0.3743], ["Si", 0.6667, 0.8333, 0.3743], ["Si", 0.5, 1.0, 0.3743], ["Si", 0.6667, 0.3333, 0.3743], ["Si", 0.8333, 0.6667, 0.3743], ["Si", 0.8333, 0.1667, 0.3743], ["C", 0.1667, 0.6667, 0.3607], ["C", 0.3333, 0.0, 0.3607], ["C", 0.1667, 0.1667, 0.3607], ["C", 0.3333, 0.5, 0.3607], ["C", 0.5, 0.8333, 0.3607], ["C", 0.5, 0.3333, 0.3607], ["C", 0.6667, 0.6667, 0.3607], ["C", 0.8333, 0.0, 0.3607], ["C", 0.6667, 0.1667, 0.3607], ["C", 0.8333, 0.5, 0.3607], ["C", 0.0, 0.8333, 0.3607], ["C", 0.0, 0.3333, 0.3607], ["H", 0.1667, 0.6667, 0.3375], ["H", 0.3333, 0.0, 0.3375], ["H", 0.1667, 0.1667, 0.3375], ["H", 0.3333, 0.5, 0.3375], ["H", 0.5, 0.8333, 0.3375], ["H", 0.5, 0.3333, 0.3375], ["H", 0.6667, 0.6667, 0.3375], ["H", 0.8333, 0.0, 0.3375], ["H", 0.6667, 0.1667, 0.3375], ["H", 0.8333, 0.5, 0.3375], ["H", 0.0, 0.8333, 0.3375], ["H", 0.0, 0.3333, 0.3375], ["Si", 0.0007, 0.5036, 0.0005], ["Si", 0.1701, 0.8445, 0.9987], ["Si", 0.0012, 0.005, 0.9999], ["Si", 0.168, 0.3388, 0.0013], ["Si", 0.3389, 0.6718, 0.9988], ["Si", 0.3395, 0.1723, 1.0], ["Si", 0.5013, 0.5019, 0.0003], ["Si", 0.6687, 0.8399, 0.9989], ["Si", 0.5024, 0.0038, 0.9995], ["Si", 0.6694, 0.3398, 0.0001], ["Si", 0.8382, 0.6743, 0.0003], ["Si", 0.8349, 0.1698, 0.0014], ["C", 0.1699, 0.6729, 0.0115], ["C", 0.3372, 0.0045, 0.0136], ["C", 0.1699, 0.1717, 0.0128], ["C", 0.3348, 0.5045, 0.0138], ["C", 0.5019, 0.8376, 0.0133], ["C", 0.5033, 0.3376, 0.0141], ["C", 0.669, 0.6718, 0.0125], ["C", 0.8346, 0.0036, 0.0137], ["C", 0.6679, 0.1705, 0.013], ["C", 0.8361, 0.5059, 0.0139], ["C", 0.0031, 0.8393, 0.0138], ["C", 0.0013, 0.3373, 0.0143], ["Si", 0.1675, 0.6682, 0.0535], ["Si", 0.334, 0.0004, 0.0542], ["Si", 0.1673, 0.1674, 0.0541], ["Si", 0.3336, 0.5009, 0.0544], ["Si", 0.5001, 0.834, 0.0541], ["Si", 0.5005, 0.3339, 0.0545], ["Si", 0.6671, 0.6677, 0.0539], ["Si", 0.8333, 0.0001, 0.0544], ["Si", 0.6663, 0.167, 0.0542], ["Si", 0.8337, 0.5012, 0.0545], ["Si", 0.0006, 0.8342, 0.0543], ["Si", 0.0002, 0.3341, 0.0548], ["C", 0.1667, 0.5, 0.0678], ["C", 0.3333, 0.8333, 0.0678], ["C", 0.1667, 1.0, 0.0678], ["C", 0.3333, 0.3333, 0.0678], ["C", 0.5, 0.6667, 0.0678], ["C", 0.5, 0.1667, 0.0678], ["C", 0.6667, 0.5, 0.0678], ["C", 0.8333, 0.8333, 0.0678], ["C", 0.6667, 1.0, 0.0678], ["C", 0.8333, 0.3333, 0.0678], ["C", 0.0, 0.6667, 0.0678], ["C", 0.0, 0.1667, 0.0678], ["Si", 0.1667, 0.5, 0.1087], ["Si", 0.3333, 0.8333, 0.1087], ["Si", 0.1667, 1.0, 0.1087], ["Si", 0.3333, 0.3333, 0.1087], ["Si", 0.5, 0.6667, 0.1087], ["Si", 0.5, 0.1667, 0.1087], ["Si", 0.6667, 0.5, 0.1087], ["Si", 0.8333, 0.8333, 0.1087], ["Si", 0.6667, 1.0, 0.1087], ["Si", 0.8333, 0.3333, 0.1087], ["Si", 0.0, 0.6667, 0.1087], ["Si", 0.0, 0.1667, 0.1087], ["C", 0.1667, 0.6667, 0.1224], ["C", 0.3333, 0.0, 0.1224], ["C", 0.1667, 0.1667, 0.1224], ["C", 0.3333, 0.5, 0.1224], ["C", 0.5, 0.8333, 0.1224], ["C", 0.5, 0.3333, 0.1224], ["C", 0.6667, 0.6667, 0.1224], ["C", 0.8333, 0.0, 0.1224], ["C", 0.6667, 0.1667, 0.1224], ["C", 0.8333, 0.5, 0.1224], ["C", 0.0, 0.8333, 0.1224], ["C", 0.0, 0.3333, 0.1224], ["Si", 0.1667, 0.6667, 0.1631], ["Si", 0.3333, 0.0, 0.1631], ["Si", 0.1667, 0.1667, 0.1631], ["Si", 0.3333, 0.5, 0.1631], ["Si", 0.5, 0.8333, 0.1631], ["Si", 0.5, 0.3333, 0.1631], ["Si", 0.6667, 0.6667, 0.1631], ["Si", 0.8333, 0.0, 0.1631], ["Si", 0.6667, 0.1667, 0.1631], ["Si", 0.8333, 0.5, 0.1631], ["Si", 0.0, 0.8333, 0.1631], ["Si", 0.0, 0.3333, 0.1631], ["C", 1.0, 0.5, 0.1766], ["C", 0.1667, 0.8333, 0.1766], ["C", 0.0, 0.0, 0.1766], ["C", 0.1667, 0.3333, 0.1766], ["C", 0.3333, 0.6667, 0.1766], ["C", 0.3333, 0.1667, 0.1766], ["C", 0.5, 0.5, 0.1766], ["C", 0.6667, 0.8333, 0.1766], ["C", 0.5, 1.0, 0.1766], ["C", 0.6667, 0.3333, 0.1766], ["C", 0.8333, 0.6667, 0.1766], ["C", 0.8333, 0.1667, 0.1766], ["Si", 1.0, 0.5, 0.2175], ["Si", 0.1667, 0.8333, 0.2175], ["Si", 0.0, 0.0, 0.2175], ["Si", 0.1667, 0.3333, 0.2175], ["Si", 0.3333, 0.6667, 0.2175], ["Si", 0.3333, 0.1667, 0.2175], ["Si", 0.5, 0.5, 0.2175], ["Si", 0.6667, 0.8333, 0.2175], ["Si", 0.5, 1.0, 0.2175], ["Si", 0.6667, 0.3333, 0.2175], ["Si", 0.8333, 0.6667, 0.2175], ["Si", 0.8333, 0.1667, 0.2175], ["C", 0.1667, 0.6667, 0.2311], ["C", 0.3333, 0.0, 0.2311], ["C", 0.1667, 0.1667, 0.2311], ["C", 0.3333, 0.5, 0.2311], ["C", 0.5, 0.8333, 0.2311], ["C", 0.5, 0.3333, 0.2311], ["C", 0.6667, 0.6667, 0.2311], ["C", 0.8333, 0.0, 0.2311], ["C", 0.6667, 0.1667, 0.2311], ["C", 0.8333, 0.5, 0.2311], ["C", 0.0, 0.8333, 0.2311], ["C", 0.0, 0.3333, 0.2311], ["H", 0.1667, 0.6667, 0.2542], ["H", 0.3333, 0.0, 0.2542], ["H", 0.1667, 0.1667, 0.2542], ["H", 0.3333, 0.5, 0.2542], ["H", 0.5, 0.8333, 0.2542], ["H", 0.5, 0.3333, 0.2542], ["H", 0.6667, 0.6667, 0.2542], ["H", 0.8333, 0.0, 0.2542], ["H", 0.6667, 0.1667, 0.2542], ["H", 0.8333, 0.5, 0.2542], ["H", 0.0, 0.8333, 0.2542], ["H", 0.0, 0.3333, 0.2542], ["Hf", 0.3669, 0.0478, 0.9352], ["Nb", 0.5192, 0.1625, 0.7191], ["O", 0.0259, 0.6613, 0.7312], ["O", 0.9915, 0.949, 0.7837], ["Hf", 0.6443, 0.3546, 0.8718], ["Hf", 0.2482, 0.8091, 0.7199], ["O", 0.3309, 0.8448, 0.9216], ["O", 0.0147, 0.5445, 0.8667], ["O", 0.5014, 0.001, 0.9631], ["Hf", 0.3116, 0.3289, 0.7019], ["O", 0.3002, 0.7565, 0.8656], ["Hf", 0.3455, 0.4887, 0.9377], ["O", 0.5281, 0.4267, 0.7931], ["O", 0.0518, 0.7852, 0.8171], ["O", 0.9845, 0.0005, 0.6288], ["O", 0.4582, 0.2715, 0.6905], ["O", 0.9607, 0.3152, 0.8293], ["O", 0.3562, 0.6705, 0.9632], ["Hf", 0.9736, 0.5724, 0.8237], ["O", 0.0044, 0.6886, 0.9181], ["Hf", 0.6761, 0.3865, 0.7758], ["O", 0.1845, 0.2327, 0.8064], ["O", 0.9852, 0.2102, 0.9086], ["O", 0.307, 0.3353, 0.9114], ["O", 0.3307, 0.6781, 0.7332], ["O", 0.1839, 0.2021, 0.7368], ["O", 0.7274, 0.7323, 0.8043], ["O", 0.1641, 0.3285, 0.6247], ["O", 0.8606, 0.7794, 0.7423], ["Hf", 0.0091, 0.8746, 0.9354], ["O", 0.8753, 0.9896, 0.6821], ["O", 0.7669, 0.2466, 0.8669], ["O", 0.9879, 0.4997, 0.6285], ["O", 0.3713, 0.0013, 0.6926], ["O", 0.4713, 0.1824, 0.8999], ["Hf", 0.1697, 0.6782, 0.8996], ["O", 0.2343, 0.7926, 0.7714], ["O", 0.5661, 0.7569, 0.7615], ["O", 0.1629, 0.4996, 0.9154], ["O", 0.3121, 0.0706, 0.8022], ["Nb", 0.986, 0.3134, 0.94], ["O", 0.2487, 0.4492, 0.7762], ["O", 0.1796, 0.3652, 0.6757], ["Hf", 0.5825, 0.5754, 0.8265], ["O", 0.6638, 0.8541, 0.964], ["O", 0.6984, 0.6833, 0.6928], ["Hf", 0.3284, 0.3137, 0.7686], ["O", 0.5606, 0.0572, 0.8394], ["O", 0.8809, 0.5631, 0.7834], ["O", 0.333, 0.164, 0.6275], ["O", 0.9862, 0.487, 0.9649], ["Nb", 0.7425, 0.1836, 0.8232], ["Hf", 0.429, 0.9958, 0.7855], ["Hf", 0.4483, 0.1188, 0.6551], ["O", 0.1491, 0.1219, 0.6844], ["O", 0.8629, 0.0308, 0.7385], ["Hf", 0.1231, 0.011, 0.8184], ["O", 0.4253, 0.4598, 0.7361], ["O", 0.1445, 0.565, 0.8082], ["O", 0.9948, 0.0014, 0.965], ["O", 0.4632, 0.3341, 0.8555], ["Hf", 0.8344, 0.6163, 0.7119], ["O", 0.3185, 0.6654, 0.626], ["O", 0.153, 0.9323, 0.7362], ["Hf", 0.7575, 0.0711, 0.7065], ["O", 0.8554, 0.1887, 0.6278], ["O", 0.3545, 0.1724, 0.9652], ["Nb", 0.1834, 0.4037, 0.8201], ["O", 0.6976, 0.1884, 0.7316], ["O", 0.7758, 0.0408, 0.8055], ["O", 0.1305, 0.0663, 0.8582], ["O", 0.6375, 0.1835, 0.788], ["O", 0.8536, 0.6809, 0.9644], ["O", 0.7205, 0.5714, 0.8575], ["Hf", 0.0231, 0.7738, 0.7679], ["Hf", 0.6776, 0.6746, 0.8922], ["O", 0.1766, 0.3649, 0.8599], ["Hf", 0.328, 0.5123, 0.6471], ["Hf", 0.5218, 0.6849, 0.7183], ["Hf", 0.0469, 0.69, 0.6559], ["O", 0.1599, 0.3509, 0.9649], ["O", 0.638, 0.1793, 0.6791], ["Hf", 0.2962, 0.2007, 0.8827], ["O", 0.6816, 0.4882, 0.908], ["O", 0.6514, 0.3095, 0.6286], ["Hf", 0.9823, 0.3426, 0.8758], ["O", 0.1955, 0.7093, 0.6818], ["O", 0.8487, 0.1802, 0.9656], ["O", 0.3831, 0.5583, 0.8218], ["O", 0.1895, 0.0189, 0.9136], ["O", 0.9771, 0.8016, 0.6819], ["O", 0.1732, 0.8733, 0.9638], ["O", 0.1647, 0.8354, 0.6263], ["Hf", 0.0273, 0.1748, 0.6572], ["O", 0.7037, 0.4453, 0.7349], ["O", 0.879, 0.3767, 0.9155], ["Hf", 0.776, 0.8912, 0.7763], ["Hf", 0.8253, 0.5071, 0.939], ["O", 0.4853, 0.4896, 0.9656], ["Hf", 0.8027, 0.8055, 0.6577], ["Hf", 0.0284, 0.0002, 0.7184], ["O", 0.8664, 0.5097, 0.6776], ["Hf", 0.8157, 0.3283, 0.6556], ["O", 0.7504, 0.387, 0.8249], ["O", 0.5874, 0.9256, 0.8953], ["O", 0.8473, 0.6818, 0.6288], ["O", 0.6729, 0.8234, 0.6287], ["O", 0.4824, 0.496, 0.6268], ["O", 0.4475, 0.8397, 0.8062], ["Hf", 0.5008, 0.8558, 0.8557], ["O", 0.507, 0.6579, 0.9162], ["O", 0.9071, 0.2416, 0.6816], ["O", 0.589, 0.8788, 0.7015], ["O", 0.4396, 0.9808, 0.7421], ["Hf", 0.5216, 0.8462, 0.9345], ["O", 0.424, 0.5488, 0.6849], ["O", 0.4899, 0.0039, 0.6274], ["O", 0.6809, 0.3551, 0.9652], ["Hf", 0.3375, 0.6692, 0.7777], ["O", 0.4633, 0.2286, 0.7533], ["O", 0.5954, 0.7285, 0.8575], ["O", 0.8458, 0.8319, 0.9085]]}, "structure_after_r2scan": {"lattice_angstrom": [[9.228, 5.328, 0.0], [-9.228, 5.328, 0.0], [0.0, 0.0, 46.311]], "sites_fractional": [["Si", 0.9989, 0.4994, 0.5917], ["Si", 0.1674, 0.8358, 0.5911], ["Si", 0.9971, 0.9985, 0.5926], ["Si", 0.1655, 0.3318, 0.5892], ["Si", 0.3303, 0.6682, 0.5907], ["Si", 0.3319, 0.165, 0.5921], ["Si", 0.4977, 0.4986, 0.5916], ["Si", 0.6662, 0.831, 0.5932], ["Si", 0.4985, 0.9982, 0.5919], ["Si", 0.6617, 0.3283, 0.5925], ["Si", 0.8347, 0.6675, 0.5926], ["Si", 0.8352, 0.1678, 0.592], ["C", 0.1635, 0.6664, 0.5778], ["C", 0.3337, 0.0004, 0.5778], ["C", 0.1647, 0.1637, 0.5783], ["C", 0.3323, 0.5006, 0.5774], ["C", 0.5006, 0.8327, 0.5788], ["C", 0.4986, 0.3323, 0.5786], ["C", 0.6668, 0.6653, 0.579], ["C", 0.8315, 0.9994, 0.5789], ["C", 0.6669, 0.1654, 0.5787], ["C", 0.8303, 0.4978, 0.5795], ["C", 0.999, 0.834, 0.5784], ["C", 0.9995, 0.3342, 0.5777], ["Si", 0.1657, 0.6663, 0.5373], ["Si", 0.3334, 0.0002, 0.5374], ["Si", 0.1662, 0.1653, 0.5374], ["Si", 0.3333, 0.5003, 0.537], ["Si", 0.5006, 0.8334, 0.5377], ["Si", 0.5, 0.333, 0.5377], ["Si", 0.6669, 0.6664, 0.5379], ["Si", 0.8327, 0.9997, 0.5379], ["Si", 0.6667, 0.1663, 0.5377], ["Si", 0.8324, 0.4995, 0.5379], ["Si", 0.9996, 0.8337, 0.5376], ["Si", 0.9996, 0.3337, 0.5371], ["C", 0.1667, 0.5, 0.5239], ["C", 0.3333, 0.8333, 0.5239], ["C", 0.1667, 1.0, 0.5239], ["C", 0.3333, 0.3333, 0.5239], ["C", 0.5, 0.6667, 0.5239], ["C", 0.5, 0.1667, 0.5239], ["C", 0.6667, 0.5, 0.5239], ["C", 0.8333, 0.8333, 0.5239], ["C", 0.6667, 1.0, 0.5239], ["C", 0.8333, 0.3333, 0.5239], ["C", 0.0, 0.6667, 0.5239], ["C", 0.0, 0.1667, 0.5239], ["Si", 0.1667, 0.5, 0.483], ["Si", 0.3333, 0.8333, 0.483], ["Si", 0.1667, 1.0, 0.483], ["Si", 0.3333, 0.3333, 0.483], ["Si", 0.5, 0.6667, 0.483], ["Si", 0.5, 0.1667, 0.483], ["Si", 0.6667, 0.5, 0.483], ["Si", 0.8333, 0.8333, 0.483], ["Si", 0.6667, 1.0, 0.483], ["Si", 0.8333, 0.3333, 0.483], ["Si", 0.0, 0.6667, 0.483], ["Si", 0.0, 0.1667, 0.483], ["C", 0.1667, 0.6667, 0.4694], ["C", 0.3333, 0.0, 0.4694], ["C", 0.1667, 0.1667, 0.4694], ["C", 0.3333, 0.5, 0.4694], ["C", 0.5, 0.8333, 0.4694], ["C", 0.5, 0.3333, 0.4694], ["C", 0.6667, 0.6667, 0.4694], ["C", 0.8333, 0.0, 0.4694], ["C", 0.6667, 0.1667, 0.4694], ["C", 0.8333, 0.5, 0.4694], ["C", 0.0, 0.8333, 0.4694], ["C", 0.0, 0.3333, 0.4694], ["Si", 0.1667, 0.6667, 0.4286], ["Si", 0.3333, 0.0, 0.4286], ["Si", 0.1667, 0.1667, 0.4286], ["Si", 0.3333, 0.5, 0.4286], ["Si", 0.5, 0.8333, 0.4286], ["Si", 0.5, 0.3333, 0.4286], ["Si", 0.6667, 0.6667, 0.4286], ["Si", 0.8333, 0.0, 0.4286], ["Si", 0.6667, 0.1667, 0.4286], ["Si", 0.8333, 0.5, 0.4286], ["Si", 0.0, 0.8333, 0.4286], ["Si", 0.0, 0.3333, 0.4286], ["C", 1.0, 0.5, 0.4152], ["C", 0.1667, 0.8333, 0.4152], ["C", 0.0, 0.0, 0.4152], ["C", 0.1667, 0.3333, 0.4152], ["C", 0.3333, 0.6667, 0.4152], ["C", 0.3333, 0.1667, 0.4152], ["C", 0.5, 0.5, 0.4152], ["C", 0.6667, 0.8333, 0.4152], ["C", 0.5, 1.0, 0.4152], ["C", 0.6667, 0.3333, 0.4152], ["C", 0.8333, 0.6667, 0.4152], ["C", 0.8333, 0.1667, 0.4152], ["Si", 1.0, 0.5, 0.3743], ["Si", 0.1667, 0.8333, 0.3743], ["Si", 0.0, 0.0, 0.3743], ["Si", 0.1667, 0.3333, 0.3743], ["Si", 0.3333, 0.6667, 0.3743], ["Si", 0.3333, 0.1667, 0.3743], ["Si", 0.5, 0.5, 0.3743], ["Si", 0.6667, 0.8333, 0.3743], ["Si", 0.5, 1.0, 0.3743], ["Si", 0.6667, 0.3333, 0.3743], ["Si", 0.8333, 0.6667, 0.3743], ["Si", 0.8333, 0.1667, 0.3743], ["C", 0.1667, 0.6667, 0.3607], ["C", 0.3333, 0.0, 0.3607], ["C", 0.1667, 0.1667, 0.3607], ["C", 0.3333, 0.5, 0.3607], ["C", 0.5, 0.8333, 0.3607], ["C", 0.5, 0.3333, 0.3607], ["C", 0.6667, 0.6667, 0.3607], ["C", 0.8333, 0.0, 0.3607], ["C", 0.6667, 0.1667, 0.3607], ["C", 0.8333, 0.5, 0.3607], ["C", 0.0, 0.8333, 0.3607], ["C", 0.0, 0.3333, 0.3607], ["H", 0.1667, 0.6667, 0.3375], ["H", 0.3333, 0.0, 0.3375], ["H", 0.1667, 0.1667, 0.3375], ["H", 0.3333, 0.5, 0.3375], ["H", 0.5, 0.8333, 0.3375], ["H", 0.5, 0.3333, 0.3375], ["H", 0.6667, 0.6667, 0.3375], ["H", 0.8333, 0.0, 0.3375], ["H", 0.6667, 0.1667, 0.3375], ["H", 0.8333, 0.5, 0.3375], ["H", 0.0, 0.8333, 0.3375], ["H", 0.0, 0.3333, 0.3375], ["Si", 0.999, 0.4984, 0.0004], ["Si", 0.1674, 0.8382, 0.9992], ["Si", 0.9993, 0.9999, 0.9998], ["Si", 0.1658, 0.3338, 0.0011], ["Si", 0.3377, 0.6664, 0.9986], ["Si", 0.3371, 0.1677, 0.0002], ["Si", 0.499, 0.4966, 0.0002], ["Si", 0.6674, 0.8355, 0.9988], ["Si", 0.5011, 0.9983, 0.9999], ["Si", 0.6672, 0.3347, 0.0004], ["Si", 0.836, 0.6692, 0.0005], ["Si", 0.8337, 0.1658, 0.0013], ["C", 0.1685, 0.668, 0.0113], ["C", 0.3355, 0.9999, 0.0136], ["C", 0.1678, 0.1673, 0.0128], ["C", 0.333, 0.4997, 0.0137], ["C", 0.5006, 0.8328, 0.0133], ["C", 0.5014, 0.3333, 0.0142], ["C", 0.6671, 0.6673, 0.0123], ["C", 0.8335, 0.9998, 0.0136], ["C", 0.6667, 0.1663, 0.013], ["C", 0.8348, 0.5017, 0.0139], ["C", 0.001, 0.8348, 0.0139], ["C", 0.9999, 0.3333, 0.0143], ["Si", 0.1672, 0.6671, 0.0535], ["Si", 0.3337, 0.9997, 0.0543], ["Si", 0.1669, 0.1667, 0.0541], ["Si", 0.3332, 0.5, 0.0543], ["Si", 0.4998, 0.833, 0.0541], ["Si", 0.5002, 0.3332, 0.0545], ["Si", 0.6667, 0.6669, 0.0538], ["Si", 0.833, 0.9995, 0.0543], ["Si", 0.6662, 0.1662, 0.0542], ["Si", 0.8336, 0.5005, 0.0545], ["Si", 0.0002, 0.8335, 0.0544], ["Si", 1.0, 0.3333, 0.0548], ["C", 0.1667, 0.5, 0.0678], ["C", 0.3333, 0.8333, 0.0678], ["C", 0.1667, 1.0, 0.0678], ["C", 0.3333, 0.3333, 0.0678], ["C", 0.5, 0.6667, 0.0678], ["C", 0.5, 0.1667, 0.0678], ["C", 0.6667, 0.5, 0.0678], ["C", 0.8333, 0.8333, 0.0678], ["C", 0.6667, 1.0, 0.0678], ["C", 0.8333, 0.3333, 0.0678], ["C", 0.0, 0.6667, 0.0678], ["C", 0.0, 0.1667, 0.0678], ["Si", 0.1667, 0.5, 0.1087], ["Si", 0.3333, 0.8333, 0.1087], ["Si", 0.1667, 1.0, 0.1087], ["Si", 0.3333, 0.3333, 0.1087], ["Si", 0.5, 0.6667, 0.1087], ["Si", 0.5, 0.1667, 0.1087], ["Si", 0.6667, 0.5, 0.1087], ["Si", 0.8333, 0.8333, 0.1087], ["Si", 0.6667, 1.0, 0.1087], ["Si", 0.8333, 0.3333, 0.1087], ["Si", 0.0, 0.6667, 0.1087], ["Si", 0.0, 0.1667, 0.1087], ["C", 0.1667, 0.6667, 0.1224], ["C", 0.3333, 0.0, 0.1224], ["C", 0.1667, 0.1667, 0.1224], ["C", 0.3333, 0.5, 0.1224], ["C", 0.5, 0.8333, 0.1224], ["C", 0.5, 0.3333, 0.1224], ["C", 0.6667, 0.6667, 0.1224], ["C", 0.8333, 0.0, 0.1224], ["C", 0.6667, 0.1667, 0.1224], ["C", 0.8333, 0.5, 0.1224], ["C", 0.0, 0.8333, 0.1224], ["C", 0.0, 0.3333, 0.1224], ["Si", 0.1667, 0.6667, 0.1631], ["Si", 0.3333, 0.0, 0.1631], ["Si", 0.1667, 0.1667, 0.1631], ["Si", 0.3333, 0.5, 0.1631], ["Si", 0.5, 0.8333, 0.1631], ["Si", 0.5, 0.3333, 0.1631], ["Si", 0.6667, 0.6667, 0.1631], ["Si", 0.8333, 0.0, 0.1631], ["Si", 0.6667, 0.1667, 0.1631], ["Si", 0.8333, 0.5, 0.1631], ["Si", 0.0, 0.8333, 0.1631], ["Si", 0.0, 0.3333, 0.1631], ["C", 1.0, 0.5, 0.1766], ["C", 0.1667, 0.8333, 0.1766], ["C", 0.0, 0.0, 0.1766], ["C", 0.1667, 0.3333, 0.1766], ["C", 0.3333, 0.6667, 0.1766], ["C", 0.3333, 0.1667, 0.1766], ["C", 0.5, 0.5, 0.1766], ["C", 0.6667, 0.8333, 0.1766], ["C", 0.5, 1.0, 0.1766], ["C", 0.6667, 0.3333, 0.1766], ["C", 0.8333, 0.6667, 0.1766], ["C", 0.8333, 0.1667, 0.1766], ["Si", 1.0, 0.5, 0.2175], ["Si", 0.1667, 0.8333, 0.2175], ["Si", 0.0, 0.0, 0.2175], ["Si", 0.1667, 0.3333, 0.2175], ["Si", 0.3333, 0.6667, 0.2175], ["Si", 0.3333, 0.1667, 0.2175], ["Si", 0.5, 0.5, 0.2175], ["Si", 0.6667, 0.8333, 0.2175], ["Si", 0.5, 1.0, 0.2175], ["Si", 0.6667, 0.3333, 0.2175], ["Si", 0.8333, 0.6667, 0.2175], ["Si", 0.8333, 0.1667, 0.2175], ["C", 0.1667, 0.6667, 0.2311], ["C", 0.3333, 0.0, 0.2311], ["C", 0.1667, 0.1667, 0.2311], ["C", 0.3333, 0.5, 0.2311], ["C", 0.5, 0.8333, 0.2311], ["C", 0.5, 0.3333, 0.2311], ["C", 0.6667, 0.6667, 0.2311], ["C", 0.8333, 0.0, 0.2311], ["C", 0.6667, 0.1667, 0.2311], ["C", 0.8333, 0.5, 0.2311], ["C", 0.0, 0.8333, 0.2311], ["C", 0.0, 0.3333, 0.2311], ["H", 0.1667, 0.6667, 0.2542], ["H", 0.3333, 0.0, 0.2542], ["H", 0.1667, 0.1667, 0.2542], ["H", 0.3333, 0.5, 0.2542], ["H", 0.5, 0.8333, 0.2542], ["H", 0.5, 0.3333, 0.2542], ["H", 0.6667, 0.6667, 0.2542], ["H", 0.8333, 0.0, 0.2542], ["H", 0.6667, 0.1667, 0.2542], ["H", 0.8333, 0.5, 0.2542], ["H", 0.0, 0.8333, 0.2542], ["H", 0.0, 0.3333, 0.2542], ["Hf", 0.3532, 0.0235, 0.9382], ["Nb", 0.5205, 0.1498, 0.7186], ["O", 0.0361, 0.6593, 0.7297], ["O", 0.0044, 0.9459, 0.7833], ["Hf", 0.6255, 0.3212, 0.878], ["Hf", 0.2563, 0.7995, 0.7188], ["O", 0.3268, 0.827, 0.9217], ["O", 0.0128, 0.5316, 0.8653], ["O", 0.4982, 0.9894, 0.9636], ["Hf", 0.3197, 0.3267, 0.7015], ["O", 0.2974, 0.7485, 0.8653], ["Hf", 0.3411, 0.4762, 0.9377], ["O", 0.5493, 0.4166, 0.7923], ["O", 0.0661, 0.7827, 0.8165], ["O", 0.9864, 0.9993, 0.6285], ["O", 0.4604, 0.2625, 0.6904], ["O", 0.9598, 0.262, 0.8315], ["O", 0.3561, 0.6616, 0.9631], ["Hf", 0.9838, 0.5697, 0.8218], ["O", 0.0003, 0.6761, 0.9179], ["Hf", 0.6927, 0.3738, 0.7731], ["O", 0.2032, 0.2248, 0.8061], ["O", 0.9819, 0.2016, 0.9076], ["O", 0.307, 0.3274, 0.9101], ["O", 0.3415, 0.6708, 0.7314], ["O", 0.1987, 0.1971, 0.7364], ["O", 0.7455, 0.7309, 0.8044], ["O", 0.1666, 0.3303, 0.6248], ["O", 0.8748, 0.7821, 0.7411], ["Hf", 0.9962, 0.8581, 0.9356], ["O", 0.883, 0.9908, 0.6816], ["O", 0.7599, 0.2473, 0.8639], ["O", 0.9901, 0.4978, 0.628], ["O", 0.3763, 0.9916, 0.6918], ["O", 0.466, 0.1607, 0.9043], ["Hf", 0.1646, 0.6653, 0.8991], ["O", 0.2394, 0.7738, 0.7705], ["O", 0.5758, 0.7439, 0.7608], ["O", 0.158, 0.4899, 0.9162], ["O", 0.3182, 0.0497, 0.8023], ["Nb", 0.9816, 0.3047, 0.9392], ["O", 0.2387, 0.4298, 0.7739], ["O", 0.1852, 0.3633, 0.6763], ["Hf", 0.5965, 0.5696, 0.8241], ["O", 0.6635, 0.8465, 0.9638], ["O", 0.7088, 0.6851, 0.692], ["Hf", 0.3429, 0.3132, 0.7678], ["O", 0.563, 0.0347, 0.837], ["O", 0.8906, 0.5716, 0.7815], ["O", 0.3358, 0.1624, 0.6273], ["O", 0.9832, 0.4788, 0.9646], ["Nb", 0.746, 0.1673, 0.8207], ["Hf", 0.4329, 0.9717, 0.7868], ["Hf", 0.4513, 0.1154, 0.6543], ["O", 0.1568, 0.1213, 0.6835], ["O", 0.8765, 0.0307, 0.7379], ["Hf", 0.1322, 0.0037, 0.8183], ["O", 0.436, 0.4598, 0.7359], ["O", 0.14, 0.539, 0.8081], ["O", 0.992, 0.9916, 0.9647], ["O", 0.4515, 0.2834, 0.8572], ["Hf", 0.8451, 0.6171, 0.7108], ["O", 0.3197, 0.6644, 0.6258], ["O", 0.1657, 0.9288, 0.7349], ["Hf", 0.7694, 0.0727, 0.7069], ["O", 0.8565, 0.1874, 0.6276], ["O", 0.348, 0.1628, 0.9654], ["Nb", 0.1868, 0.3867, 0.8198], ["O", 0.7039, 0.1879, 0.7319], ["O", 0.7754, 0.0252, 0.8016], ["O", 0.1267, 0.0569, 0.8581], ["O", 0.6313, 0.1611, 0.7868], ["O", 0.8517, 0.6731, 0.9645], ["O", 0.7021, 0.5327, 0.8571], ["Hf", 0.0381, 0.7736, 0.7671], ["Hf", 0.6665, 0.652, 0.8916], ["O", 0.1864, 0.3838, 0.8598], ["Hf", 0.3293, 0.513, 0.6473], ["Hf", 0.5357, 0.6828, 0.717], ["Hf", 0.0535, 0.6875, 0.6551], ["O", 0.1556, 0.3422, 0.9646], ["O", 0.6416, 0.1757, 0.6789], ["Hf", 0.2861, 0.1738, 0.8852], ["O", 0.6709, 0.4745, 0.9101], ["O", 0.6526, 0.3075, 0.6285], ["Hf", 0.9774, 0.3296, 0.874], ["O", 0.202, 0.7003, 0.6804], ["O", 0.8467, 0.1735, 0.9653], ["O", 0.3907, 0.5331, 0.8174], ["O", 0.1797, 0.9976, 0.9141], ["O", 0.9874, 0.8034, 0.681], ["O", 0.1677, 0.8616, 0.964], ["O", 0.1679, 0.8356, 0.6261], ["Hf", 0.0326, 0.176, 0.657], ["O", 0.7161, 0.4485, 0.7335], ["O", 0.868, 0.3628, 0.915], ["Hf", 0.7882, 0.8822, 0.7742], ["Hf", 0.8228, 0.4974, 0.9397], ["O", 0.4816, 0.4801, 0.9655], ["Hf", 0.8119, 0.809, 0.6564], ["Hf", 0.0406, 0.9972, 0.7173], ["O", 0.8727, 0.5096, 0.6767], ["Hf", 0.8171, 0.3256, 0.6552], ["O", 0.7962, 0.3721, 0.8142], ["O", 0.584, 0.9098, 0.8944], ["O", 0.8514, 0.6809, 0.6284], ["O", 0.677, 0.8232, 0.6285], ["O", 0.4813, 0.4959, 0.6267], ["O", 0.4435, 0.808, 0.8065], ["Hf", 0.4972, 0.8372, 0.855], ["O", 0.5024, 0.645, 0.9158], ["O", 0.9122, 0.2423, 0.6812], ["O", 0.6003, 0.8806, 0.7022], ["O", 0.444, 0.9722, 0.7426], ["Hf", 0.5203, 0.8343, 0.9342], ["O", 0.4322, 0.5458, 0.6844], ["O", 0.4936, 0.0019, 0.627], ["O", 0.6782, 0.3472, 0.9655], ["Hf", 0.3422, 0.6478, 0.7755], ["O", 0.4737, 0.2286, 0.7513], ["O", 0.5896, 0.7068, 0.8565], ["O", 0.8355, 0.8101, 0.9076]]}, "definitions": "The barrier for holes is the channel's valence edge less the insulator's, and that for electrons is the insulator's conduction edge less the channel's. By our own rule, the glass's valence edge passes over one filled level for every 20 anions, which in oxides usually puts it 0.2 to 0.7 eV under the highest, and with nitrogen can put it further. Its conduction edge passes over up to as many empty levels that are spread over fewer than ten atoms.", "run_times": ["r²SCAN and HSE06 on the channel's crystal (8 atoms): 8 s on 16 vCPUs (Intel Xeon).", "melt, quench and vibrations of the glass with PET-MAD, 6 runs (110 atoms): 1,547 to 1,748 s each on 4 vCPUs (AMD EPYC).", "r²SCAN relaxation of the glass in the DFT code, 6 runs (110 atoms): 543 to 1,457 s each on 16 vCPUs (Intel Xeon).", "levels of the glass in the DFT code, once with HSE06 and twice with dielectric-dependent PBE0, 6 runs (110 atoms): 823 to 1,585 s each on 16 vCPUs (Intel Xeon).", "melt and quench of the insulator on the channel with PET-MAD, 10 runs (290 atoms): 942 to 1,781 s each on 16 vCPUs (AMD EPYC, Intel Xeon).", "r²SCAN relaxation of the stack in the DFT code, 10 runs (386 atoms): 286 to 1,109 s each on 16 vCPUs (Intel Xeon)."]}